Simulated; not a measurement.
{"formula": "Ag5Cr2F12", "space_group": "C2/m", "property": "relaxed structure and formation energy", "method": {"name": "r²SCAN+U (U = 1 eV on Cr)", "program": "dft", "known_error": "On oxides and halides with a U in our tests, it missed measured formation enthalpies by 0.03 eV per atom and volumes by 1% on average. Its competing phases and elements may have used any of our builds. Put on one zero, their energies agreed within 0.13 meV per atom in nine of ten, but about one magnetic run in fifty ended in another state."}, "notes": ["A learned potential took the relaxation's first steps, and DFT finished it. No distortion of lower symmetry was looked for, except any that an order of spins or orbitals brings, so the crystal may be unstable against one.", "The hull is built from a list of measured and predicted phases of these elements, in the same method. Most of those were relaxed by a learned potential and then loosely by DFT, which in a few left the potential's cell as it was.", "The energies of the metals with a U, and of O₂, F₂ and Cl₂, each have a shift that is fitted to measured formation enthalpies.", "In our tests on fluorides of Cr and Co, the method favoured the metal's higher valence by about 0.2 eV per metal atom, which bears on the energy above the hull.", "A label such as Ag1 counts that element's sites, in the structure's order.", "The formation energy is relative to fcc Ag, Cr's fitted energy and F₂'s fitted energy.", "Our list of phases has no other structure of this formula, so none was compared.", "Its gap is called direct or indirect in the zone of the magnetic cell, which is twice as large as the crystal's primitive cell and folds its bands.", "r²SCAN+U can choose the wrong magnetic order, or give one to a crystal that really has none."], "caution": "Some of these results are doubtful; see the notes after them.", "values": {"formation_energy_eV_per_atom": -1.967, "energy_above_hull_meV_per_atom": 51, "band_gap_eV": 0.61, "gap_is_direct": false, "least_direct_gap_eV": 0.7, "density_g_per_cm3": 5.32, "volume_Å3_per_atom": 14.31, "magnetic_order": "antiferromagnetic", "kind_of_order_is_decided_in_this_method": true, "net_moment_μB_per_formula_unit": 0.0, "dimensions_of_bonding": 3, "is_polar": false, "nearest_neighbours_Å": {"Cr–F": 1.87, "Ag–F": 2.14}, "neighbours": {"Ag1": "6 F (4 at 2.14 and 2 at 2.49 Å) [AgF₆ octahedron, uneven bonds, angles 83 to 97°]", "Ag2 and Ag3": "7 F at 2.40 to 2.68 Å and 1 Ag at 3.14 Å", "Cr": "6 F (2 at 1.87, 2 at 1.94 and 2 at 1.95 Å) [CrF₆ octahedron, angles 78 to 101°]", "F1": "2 Cr at 1.94 Å (102° apart) and 1 Ag at 2.49 Å", "F2": "2 Cr at 1.95 Å (100° apart) and 2 Ag at 2.66 and 2.67 Å", "F3": "4 Ag (1 at 2.14, 2 at 2.40 and 1 at 2.41 Å)", "F4": "1 Cr at 1.87 Å and 3 Ag (1 at 2.41, 1 at 2.63 and 1 at 2.68 Å)"}, "shortest_distances_of_other_pairs_Å": {"Cr–Cr": 2.99, "Ag–Cr": 3.61}, "lowest_mixture_of_other_formulas": [{"formula": "Ag2CrF5", "space_group": "C2/c", "share_of_atoms": 0.842, "formation_energy_eV_per_atom": -2.145, "structure_is_from": "Alexandria"}, {"formula": "AgF2", "space_group": "Pbca", "share_of_atoms": 0.158, "formation_energy_eV_per_atom": -1.342, "structure_is_from": "the Materials Project"}], "energy_above_that_mixture_meV_per_atom": 51}, "structure": {"cell": {"a": 12.905, "b": 6.003, "c": 7.413, "beta": 108.7}, "sites": [["Ag", "2a", 0, 0, 0], ["Ag", "4i", 0.3014, 0, 0.6885], ["Ag", "4i", 0.2879, 0, 0.1035], ["Cr", "4h", 0, 0.2507, 0.5], ["F", "4i", -0.005, 0, 0.3326], ["F", "4i", 0.5047, 0, 0.6722], ["F", "8j", 0.131, 0.2361, 0.0569], ["F", "8j", 0.153, 0.2606, 0.5739]], "relaxed_in": "r²SCAN+U (U = 1 eV on Cr)", "before_relaxation": {"source": "a calculated one from the Alexandria database", "space_group": "C2/m", "cell": {"a": 12.633, "b": 6.17, "c": 7.958, "beta": 104.41}, "sites": [["Ag", "2a", 0, 0, 0], ["Ag", "4i", 0.2909, 0, 0.7323], ["Ag", "4i", 0.2981, 0, 0.1198], ["Cr", "4h", 0, 0.2492, 0.5], ["F", "4i", 0.0221, 0, 0.3547], ["F", "4i", 0.4783, 0, 0.6475], ["F", "8j", 0.1323, 0.237, 0.0544], ["F", "8j", 0.1524, 0.2574, 0.6116]]}}, "notes_on_the_results": {"notes": ["Through its 6 F, Ag1 shares edges with 2 Ag, and corners with 8 Ag (Ag–F–Ag 131 to 141°) and 4 Cr. Through its 7 F, Ag2 shares edges with 6 Ag and 2 Cr, and corners with 3 Ag and 2 Cr. Through its 7 F, Ag3 shares edges with 7 Ag and 2 Cr, and corners with 3 Ag. Through its 6 F, Cr shares edges with 4 Ag and 2 Cr, and corners with 4 Ag.", "Occupations of the d shells' natural orbitals, out of 1 for each spin, with U = 1 eV on Cr: Cr, majority 0.98, 0.97 × 2, 0.27, 0.22 and minority 0.22, 0.18, 0.10, 0.09, 0.06.", "The crystal has moments on Ag, which has no U, and in our tests on such compounds the gap in r²SCAN+U was typically a third of HSE06's."]}, "run_times": {"relaxation_and_ground_state": ["The learned potential PET-OMat, first guess at the structure, which DFT may not use (19 atoms): 10 s on 4 vCPUs (AMD EPYC).", "r²SCAN+U single point, 3 runs (19 atoms): from 18 s (72 k-points, light settings) to 23 s (36 k-points, spin-polarised) on 4 vCPUs (AMD EPYC), summing to 61 s.", "r²SCAN+U single point, 32 runs (spin-polarised): from 12 s (19 atoms, 72 k-points, light settings) to 91 s (38 atoms, 90 k-points) on 16 vCPUs (AMD EPYC), summing to 20 min.", "r²SCAN+U search for the lowest filling of the orbitals (19 atoms, 15 k-points, spin-polarised, light settings): 30 s on 4 vCPUs (AMD EPYC).", "r²SCAN+U relaxation, 2 runs (19 atoms, 72 k-points, spin-polarised): 19 s (2 steps) and 49 s (10 steps) on 16 vCPUs (AMD EPYC).", "r²SCAN+U single point with band energies, 2 runs (38 atoms, 90 k-points, spin-polarised): 2.0 min (bands at 96 k-points) and 2.6 min (bands at 144 k-points) on 16 vCPUs (AMD EPYC).", "Together these used 6.9 vCPU-hours."]}}